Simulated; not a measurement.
{"formula": "TiOCl", "space_group": "Pmmn", "property": "lattice thermal conductivity", "of": {"temperature_K": 300}, "method": {"name": "the phonons' Boltzmann equation with three-phonon, four-phonon and isotope scattering but none by spins, and wave-like tunnelling between branches, on forces from r²SCAN+U+rVV10", "program": "The DFT code, phono3py 4.13 and FourPhonon 1.3, with our own scripts for the force constants", "known_error": "In our test of r²SCAN+rVV10 near 300 K on 14 crystals of layers or chains, and none of molecules, it was typically a factor of 1.4 from the measured value, and mostly too high. None of those was a metal or a magnet, or held hydrogen."}, "notes": ["The conductivity is a mean over directions, for the perfect lattice as it is at 0 K, whether or not that survives to this temperature.", "The force constants were fitted to the forces in 76 randomly displaced supercells, with Born charges found by perturbation theory with PBEsol+U, on the crystal as relaxed in that, with a U of 4 eV on Ti.", "Across weak bonds the value is the least sure: in three layered crystals, other random supercells moved it by 11 to 24%, and the ratio of the best direction to the worst by up to 37%.", "The strongest bonds set the cubic forces' share, which says little of a loosely held atom.", "The carriers' medians are weighted by the heat that each mode carries, and that of the free path needn't be the product of the other two. These medians follow whichever modes still carry the heat, so more scattering can raise them.", "The carriers' speed along a direction is only its part that way, and the figures that name no direction are of the mean.", "Branches are counted from the lowest at each wavevector.", "The phonons' mesh has 2,023 wavevectors, and a listed mode's share of the heat is that of all its equivalent wavevectors together. The modes nearest Γ also stand for the longer waves that the mesh misses, so their shares, and those of the lowest frequencies, depend on the mesh. The four-phonon rates are sampled at random, so the lifetime and share of a mode that is scattered mostly that way can be far off.", "Tunnelling between branches is in the conductivity, and is left out of the shares of the heat and of the medians.", "The crystal is taken as perfectly ordered, and any mixing of its elements on one kind of site, as in a solid solution, would usually lower the conductivity, and greatly if their masses differ widely.", "The heat capacity and the diffusivity too are the vibrations' alone.", "Wavevectors q are in the reciprocal axes of the conventional cell.", "The remaining notes are on the crystal's structure and ground state.", "r²SCAN+U+rVV10 can choose the wrong magnetic order, or give one to a crystal that really has none.", "A U can give moments to a compound with one d electron that really has none, as it does the metal SrVO₃, and VO₂, whose ions really pair."], "caution": "Some of these results are doubtful; see the notes after them.", "values": {"conductivity_W_per_m_K": 10, "conductivity_by_axis_W_per_m_K": {"a": 13, "b": 16, "c": 1.4}, "isotopically_pure_conductivity_W_per_m_K": 10, "conductivity_in_100_nm_grains_W_per_m_K": 7.0, "conductivity_by_axis_within_one_100_nm_grain_W_per_m_K": {"a": 8.7, "b": 12, "c": 0.69}, "frequency_below_which_heat_is_carried_in_100_nm_grains_cm-1": {"50%": 127, "90%": 410}, "percent_of_heat_by_the_lowest_three_branches_in_100_nm_grains": 49, "lattice_thermal_diffusivity_mm2_per_s": 5.0, "isochoric_heat_capacity_MJ_per_m3_K": 2.0, "heat_carriers": {"median_free_path_nm": 25, "median_speed_km_per_s": 3.4, "median_lifetime_ps": 7.2, "percent_of_heat_capacity_that_carries_half_the_heat": 3.1}, "heat_carriers_along_the_best_direction": {"median_speed_km_per_s": 3.2, "median_lifetime_ps": 4.9, "percent_of_heat_capacity_that_carries_half_the_heat": 2.7}, "heat_carriers_along_the_worst_direction": {"median_speed_km_per_s": 1.8, "median_lifetime_ps": 54, "percent_of_heat_capacity_that_carries_half_the_heat": 0.08}, "frequency_below_which_heat_is_carried_cm-1": {"50%": 91, "90%": 356}, "percent_of_heat_by_frequency_cm-1": {"0 to 100": 52, "100 to 200": 25, "200 to 300": 9, "300 to 400": 6, "400 to 500": 2, "500 to 600": 3, "over 600": 3}, "percent_of_heat_by_branch": {"1": 14, "2": 21, "3": 26, "4": 7, "5": 8, "6": 1, "7 to 18": 23}, "modes_that_carry_the_most_heat": [{"branch": 2, "at": "q = (1/17, 0, 0)", "equivalent_wavevectors": 2, "frequency_cm-1": 23, "speed_km_per_s": 3.8, "lifetime_ps": 220, "percent_of_heat": 2.5}, {"branch": 2, "at": "q = (0, 1/17, 0)", "equivalent_wavevectors": 2, "frequency_cm-1": 21, "speed_km_per_s": 4.0, "lifetime_ps": 230, "percent_of_heat": 2.5}, {"branch": 2, "at": "q = (1/17, 0, 1/7)", "equivalent_wavevectors": 4, "frequency_cm-1": 26, "speed_km_per_s": 3.5, "lifetime_ps": 130, "percent_of_heat": 2.1}, {"branch": 3, "at": "q = (1/17, 0, 0)", "equivalent_wavevectors": 2, "frequency_cm-1": 32, "speed_km_per_s": 5.5, "lifetime_ps": 78, "percent_of_heat": 1.9}, {"branch": 3, "at": "q = (1/17, 1/17, 1/7)", "equivalent_wavevectors": 8, "frequency_cm-1": 52, "speed_km_per_s": 5.5, "lifetime_ps": 22, "percent_of_heat": 1.6}, {"branch": 2, "at": "q = (0, 1/17, 1/7)", "equivalent_wavevectors": 4, "frequency_cm-1": 25, "speed_km_per_s": 3.5, "lifetime_ps": 87, "percent_of_heat": 1.4}, {"branch": 3, "at": "q = (1/17, 0, 1/7)", "equivalent_wavevectors": 4, "frequency_cm-1": 37, "speed_km_per_s": 4.9, "lifetime_ps": 42, "percent_of_heat": 1.3}, {"branch": 3, "at": "q = (0, 1/17, 1/7)", "equivalent_wavevectors": 4, "frequency_cm-1": 43, "speed_km_per_s": 6.6, "lifetime_ps": 20, "percent_of_heat": 1.1}], "heat_capacity_weighted_anharmonic_linewidth_percent_of_frequency": 2.1, "cubic_forces_at_classical_thermal_displacements_percent_of_harmonic": 17, "four_phonon_percent_of_heat_carrying_phonons_scattering": 19, "tunnelling_percent_of_conductivity": 2}, "structure": {"origin_choice": 2, "cell": {"a": 3.414, "b": 3.774, "c": 7.973}, "sites": [["Ti", "2a", 0.25, 0.25, 0.1204], ["O", "2b", 0.25, 0.75, 0.0549], ["Cl", "2b", 0.25, 0.75, 0.6654]], "relaxed_in": "r²SCAN+U+rVV10 (U = 1.4 eV on Ti)", "starting_structure": "a measured one from the Crystallography Open Database"}, "ground_state": {"method": "r²SCAN+U+rVV10", "program": "dft", "energy_above_hull_meV_per_atom": 0, "magnetic_order": "antiferromagnetic"}, "notes_on_the_results": {"notes": ["The forces are those of the antiferromagnetic state that was calculated, at 0 K. Its spins or orbitals then have less symmetry than the crystal, so the fit averages the force constants over their domains, and misses the harmonic forces by 1.4%. Heat that the spins carry is left out, and so is their scattering of phonons. That scattering would lower the lattice's part, above all where the spins are disordered. In our test at 300 K, MnF₂, MnO and MnTe, and NiO and Fe₂O₃ with a U, came out at 0.7 to 1.4 times their measured conductivities, but Cr₂O₃ at 3.4 times.", "The conductivity would be 35% higher without four-phonon scattering, and 3% lower in the relaxation-time approximation.", "Our own correction for the longest sound waves, which phono3py's mesh samples poorly, gives 8% of the conductivity.", "The grains' walls are taken to scatter every phonon. The conductivity in grains includes 0.23 W/(m K) of tunnelling, which was calculated again with the walls' scattering added to the modes' widths. The values by axis within one grain include tunnelling.", "By the fitted force constants, the lowest optical mode at Γ is 90 cm⁻¹, moving the atoms mostly along b, with 100% of its kinetic energy on Cl; and the lowest mode of the waves that double the cell, at q = (0, 0, 1/2), is 26 cm⁻¹, moving the atoms mostly along a, with 53% of its kinetic energy on Ti, 33% on Cl and 14% on O. Under 40 cm⁻¹ the fit can be off by tens of cm⁻¹, and can hide a weak instability. A mode can be low because its atoms are heavy, so these shares needn't show which atom is held most loosely.", "A separate calculation of its harmonic spectrum, by frozen waves, found no imaginary mode at its own wavevectors."]}, "run_times": {"this_property": ["Drawing of randomly displaced supercells: 1 s on 4 vCPUs (AMD EPYC).", "r²SCAN+U+rVV10 single point, 80 runs (spin-polarised): from 17 s (36 atoms, 10 k-points) to 84 s (60 atoms, 18 k-points) on 16 vCPUs (AMD EPYC), summing to 53 min.", "PBEsol+U single point, 4 runs (12 atoms, spin-polarised): from 9 s (54 k-points) to 12 s (24 k-points, light settings) on 4 vCPUs (Intel Xeon), summing to 42 s.", "PBEsol+U search for the lowest filling of the orbitals, 2 runs (12 atoms, 18 k-points, spin-polarised, light settings): 7 to 43 s each on 4 vCPUs (Intel Xeon).", "PBEsol+U relaxation, 3 runs (12 atoms, spin-polarised): from 11 s (48 k-points, 2 steps) to 1.7 min (54 k-points, 10 steps) on 16 vCPUs (Intel Xeon), summing to 2.0 min.", "PBEsol+U single point with band energies, 2 runs (12 atoms, 168 k-points, spin-polarised): 14 s (bands at 109 k-points) and 32 s (bands at 50 k-points) on 16 vCPUs (Intel Xeon).", "PBEsol+U DFPT permittivity and Born charges with their ground state (12 atoms, 72 k-points, further k-points of its own for the field's response, spin-polarised): 42 s on 16 vCPUs (AMD EPYC).", "phono3py and FourPhonon, phonon Boltzmann transport with three-phonon scattering and randomly sampled four-phonon processes, after a fit of force constants to given forces (6 atoms, 2,023 three-phonon q-points): 4.1 min on 16 vCPUs (AMD EPYC).", "Together these used 16 vCPU-hours."]}}